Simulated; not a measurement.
{"formula": "CsNaPtH6", "space_group": "P312", "property": "spin–orbit splittings at the band edges", "method": {"name": "r²SCAN with spin–orbit coupling", "program": "dft", "known_error": "In our tests on 11 semiconductors with no atom heavier than tellurium, r²SCAN's split-off energies were typically 5% under the measured ones (in Carrier and Wei, arXiv:cond-mat/0403409), while its gaps are usually too narrow, and its spin splittings have had only one test against measurement (Sakano et al., arXiv:1205.3005)."}, "notes": ["The bands, and so the gap, were made self-consistent with spin–orbit coupling, with no atom moved.", "Coordinates of k are in the reciprocal axes of the conventional cell.", "The remaining notes are on the crystal's structure and ground state.", "The gap in r²SCAN is typically 20 to 30% too narrow, by our tests.", "With spin–orbit coupling a gap in r²SCAN is usually too narrow, so it needn't be nearer the real one than the gap without."], "structure": {"cell": {"a": 5.411, "c": 6.033}, "sites": [["Cs", "1a", 0, 0, 0], ["Na", "1d", "1/3", "2/3", 0.5], ["Pt", "1f", "2/3", "1/3", 0.5], ["H", "6l", 0.4231, 0.0908, 0.6605]], "relaxed_in": "r²SCAN", "starting_structure": "a calculated one from the Alexandria database"}, "values": {"r²SCAN_gap_without_the_coupling_eV": 4.46, "r²SCAN_gap_with_the_coupling_eV": 4.26, "valence_top_at": "near k = (0, 0, 0.29)", "conduction_bottom_at": "near k = (0.5, −0.01, 0.49)", "valence_spin_splitting_meV": 190, "conduction_spin_splitting_meV": 3, "conduction_spin_splitting_coefficient_α_eV_Å": 0.12}, "ground_state": {"method": "r²SCAN", "program": "dft", "energy_above_hull_meV_per_atom": 61, "magnetic_order": "none"}, "notes_on_the_results": {"notes": ["Without the coupling, neither edge is a threefold level that lies clear of the other bands, so no split-off energy is given.", "Spins at the valence edge: the band's two branches lie 186 meV apart, with their spins along [0 0 1]. The edge is a valley away from the k-points at which time reversal makes them meet, so it has no linear coefficient. Of such points the band comes nearest to the edge at A, 73 meV lower, near which its branches part by 2αk, with α of 0.59 eV Å along [0 0 1] and next to nothing across it.", "Spins at the conduction edge: the band's two branches lie 3.3 meV apart. The edge lies 0.018 Å⁻¹ from L, where time reversal makes them meet, and under 1 meV lower than the band there. Near L they part by 2αk, with a linear coefficient α of 0.12 eV Å roughly along [0 0 1], 0.09 roughly along [0 1 0], and 0.06 at right angles to both. The spins mix Rashba's pattern with a radial one. Their component along any one axis makes up at most 55% of their squared length, with each direction of k weighted by its splitting squared. The points that are equivalent to it, or nearly, have other axes, and over them all the share is 35%. Rashba's pattern makes up 73% of the spins' squared length, with the same weights."]}, "run_times": {"this_property": ["r²SCAN+SOC single point with band energies (9 atoms, 81 k-points, with a search for the band edges over many further k-points): 7 s on 16 vCPUs (AMD EPYC)."]}}